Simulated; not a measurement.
{"capacitor": "A film of polar (Pca2₁) ZrO₂ (001), 8 cation planes thick, at the polar bulk's lattice, between W(110) electrodes, with 1/2 O removed and 1/2 N added for each outermost cation at the top face", "model": "It's a periodic stack at 0 K, which starts as one domain with abrupt, coherent interfaces, though the search may move their outermost anions. One slab of the electrode joins the film's top to the next image's bottom, which shorts the capacitor. The cell's area is 80.0 Å², each plane has 6 of the film's cations, and the electrodes are strained onto it. Unless a change is named, the film starts stoichiometric, with each face ending in half of a plane of O, one for each outermost cation. Polarisation is counted from the cubic fluorite's, with every O kept between its two planes of cations.", "method": "Plane-wave PAW DFT in VASP 6.6.1 at 520 eV, with 2 irreducible k-points, Gaussian smearing of 0.15 eV and no spin. For each face the learned potential PET-MAD proposed structures, from a basin-hopping search of the registry and the outermost atoms' places, at one orientation of the electrode. Where it found several low ones, they were ranked by three DFT steps each, in a film of 6 cation planes whose middle was held as in the bulk. The whole stack's atoms and its third cell vector were then relaxed in r²SCAN+rVV10, with PET-MAD proposing the steps. Every other method is a single point on that structure. A barrier is the distance from the Fermi level to the film's band edge, extrapolated to its outermost cations along the straight line of the electrostatic potential at its middle's atoms, whose slope is the field. In a polar (001) fluorite that line is fitted with a tail from each face, which falls to 31% a plane, so its field is the one that the middle would have without the faces' distortions. r²SCAN+rVV10's edges are those of a crystal that repeats the film's middle, on a Γ-centred mesh and without spin–orbit coupling. Each other method's edges are those, moved by its difference from r²SCAN+rVV10 in the bulk. r²SCAN+rVV10, PBEsol, LDA and RPBE, whose gaps are too small, are each self-consistent in the whole stack, as is TASK, whose gap is wider. The values with HSE06's edges keep r²SCAN+rVV10's potential and Fermi level in the stack. The polarisation is the Berry phase of the crystal that repeats the middle, and the displacement field adds the electrons' response to the film's field, by PBEsol's optical permittivity. A layer's offset is null where it lacks a fifth or more of the bulk's anions. A contact is a pair within 1.2 times the sum of its covalent radii, and isn't a bond where anions lie between two metals.", "known_errors": "These ideal interfaces miss our marks against measured ones, which are rough, oxidised and full of defects. Our 52 barriers with HSE06's edges are a mean of 0.6 eV (28%) off, counting three that we couldn't calculate as wholly wrong, and their changes between electrodes 0.47 eV (94%), with 71% of signs right. In GaN the Fermi level always came out too near the valence band, by up to 1.2 eV. In our own tests, HSE06 in the whole stack differed from its edges alone by a mean of 0.15 eV, and by up to 0.7 (25%). An electrode twice as thick moved two stacks' barriers by up to 0.07 eV (3%), and Quantum ESPRESSO matched VASP's PBEsol barriers to a mean of 0.01 eV (under 1%). The barriers' changes on switching also miss our mark. Eight are a mean of 0.7 eV (130%) from measured ones, which is worse than guessing no change. SrRuO₃'s screening length on BaTiO₃ is 2.1 and 3.4 times two measured ones. An electrode twice as thick moved two stacks' changes by 0.05 eV (14 and 10%). The four built-in voltages that we checked against measurements were a mean of 1.3 V (about 190%) off, and two had the wrong sign. These energies have no measured values to be checked against. Faces of nearly the same energy can have very different barriers, and the search can miss a lower one. Between HfO₂, Hf₀.₅Zr₀.₅O₂ and ZrO₂ on one electrode, beyond the usual shift between those films, 30% of the barriers differed by over 0.25 eV (14% of their mean), and the worst by 2.5 eV, which can reverse the change on switching. So such a difference may come from the face that was found, and not from the film or electrode.", "the_film's_bulk": {"lattice": "stress-free", "atoms_in_its_cell": 12, "that_cell's_r²SCAN+rVV10_edges_A": [5.269, 5.059, 5.081], "angles_deg": [90.0, 90.0, 90.0], "gaps_eV": {"r²SCAN+rVV10": 4.39, "PBEsol": 3.83, "LDA": 3.79, "RPBE": 3.93, "TASK": 5.1, "HSE06": 5.53}, "the_polar_phase's_r²SCAN+rVV10_polarisation_across_the_film_uC_per_cm2": 54.3, "its_PBEsol_optical_permittivity": 5.43}, "the_electrodes": {"crystal": "bcc W", "face": "W(110)", "r²SCAN+rVV10_bulk_a_b_c_A": [3.153, 3.153, 3.153], "principal_strains_to_fit_the_film_percent": [2.6, 0.8], "atomic_planes": 5, "atoms_in_its_first_plane": {"W": 11}}, "on_switching": {"about": "Each polarity has its own lowest interfaces, so these include any change in their bonding or registry, which a real electrode may not follow. The effective screening length is ε₀ times the barrier's change over the displacement field's, and is negative where that bonding outweighs the imperfect screening.", "the_bottom_electrode": {"electron_barrier_with_the_polarisation_pointing_away_less_towards_it_eV": {"the_methods_agree_in_sign": "yes"}}, "the_top_electrode": {"electron_barrier_with_the_polarisation_pointing_away_less_towards_it_eV": {"the_methods_agree_in_sign": "yes"}}, "built-in_voltage_as_the_top's_electron_barrier_less_the_bottom's_interpolated_to_no_displacement_field_V": {"the_methods_agree_in_sign": "yes"}, "mean_of_the_two_electron_barriers_upwards_less_downwards_eV": {"r²SCAN+rVV10": -0.24, "PBEsol": -0.21, "LDA": -0.21, "RPBE": -0.22, "TASK": -0.27, "the_methods_agree_in_sign": "yes"}, "energy_polarised_upwards_less_downwards_J_per_m2": {"r²SCAN+rVV10": 0.0, "PBEsol": -0.01, "LDA": -0.04, "RPBE": 0.07, "the_methods_agree_in_sign": "no", "PBEsol_on_a_finer_k-mesh": -0.01}, "r²SCAN+rVV10_voltage_on_the_top_electrode_that_would_make_both_equally_stable_to_first_order_V": 0.0}, "what_the_change_does": {"about": "These are against the same capacitor with no change. The changed face was searched afresh, so they include any change in its reconstruction or registry, which can outweigh a small change's own effect. The O goes to O₂ and the N comes from N₂ at 0 K, with no zero-point energy or correction of the molecule's binding.", "without_the_change": "It stays polar, with 105% of the bulk's polarisation across its middle.", "polarised_upwards": {"outcome": "It stays polar, with 94% of the bulk's polarisation across its middle.", "shift_of_the_top's_electron_barrier_eV": {"r²SCAN+rVV10": -0.58, "PBEsol": -0.52, "LDA": -0.52, "RPBE": -0.54, "TASK": -0.63, "the_methods_agree_in_sign": "yes"}, "energy_of_the_change_eV_for_each_atom_replaced": {"r²SCAN+rVV10": 1.97, "PBEsol": 1.77, "LDA": 1.85, "RPBE": 1.95, "the_methods_agree_in_sign": "yes", "PBEsol_on_a_finer_k-mesh": 1.8}}, "polarised_downwards": {"outcome": "It stays polar, with 108% of the bulk's polarisation across its middle.", "shift_of_the_top's_electron_barrier_eV": {"r²SCAN+rVV10": -0.12, "PBEsol": -0.1, "LDA": -0.1, "RPBE": -0.11, "TASK": -0.12, "the_methods_agree_in_sign": "yes"}, "energy_of_the_change_eV_for_each_atom_replaced": {"r²SCAN+rVV10": 1.97, "PBEsol": 1.79, "LDA": 1.92, "RPBE": 1.83, "the_methods_agree_in_sign": "yes", "PBEsol_on_a_finer_k-mesh": 1.82}}}, "polarised_upwards": {"outcome": "It stays polar, with 94% of the bulk's polarisation across its middle.", "between_the_outermost_cation_planes_A": 17.69, "barriers_at_the_bottom_and_top_eV": {"HSE06's edges on r²SCAN+rVV10's line-up": {"for_electrons": [1.95, 1.75], "for_holes": [3.61, 3.81]}, "r²SCAN+rVV10": {"for_electrons": [1.54, 1.34], "for_holes": [2.88, 3.08]}, "PBEsol": {"for_electrons": [1.29, 1.12], "for_holes": [2.57, 2.74]}, "LDA": {"for_electrons": [1.24, 1.07], "for_holes": [2.57, 2.75]}, "RPBE": {"for_electrons": [1.34, 1.18], "for_holes": [2.62, 2.78]}, "TASK": {"for_electrons": [1.84, 1.63], "for_holes": [3.29, 3.5]}, "PBEsol_on_a_finer_k-mesh": {"for_electrons": [1.28, 1.12], "for_holes": [2.58, 2.74]}}, "r²SCAN+rVV10_in_the_middle": {"upward_polarisation_of_its_structure_at_no_field_uC_per_cm2": 51.0, "upward_displacement_field_uC_per_cm2": 50.5, "strain_across_the_film_percent": 0.0}, "r²SCAN+rVV10_cation_planes_from_the_bottom": {"height_A": [0.0, 2.51, 5.06, 7.6, 10.15, 12.68, 15.23, 17.69], "cations'_offset_above_their_layer's_anions_A": [null, 0.25, 0.27, 0.27, 0.28, 0.28, 0.28, null], "that_offset_in_the_bulk_A": [0.29, 0.29, 0.29, 0.29, 0.29, 0.29, 0.29, 0.29], "states_at_the_Fermi_level_per_eV_and_cation": [0.094, 0.0062, 0.00029, 2.7e-05, 4.8e-05, 0.00056, 0.0083, 0.14], "cations'_mean_Bader_charge_e": [2.45, 2.68, 2.68, 2.68, 2.68, 2.68, 2.67, 2.26]}, "r²SCAN+rVV10_interfaces": {"bottom": {"outermost_cations_to_the_electrode's_first_plane_A": 2.78, "that_plane's_buckling_A": 0.22, "outermost_non-metals'_heights_beyond_those_cations_A": {"O": [1.17, 1.18, 1.21, 1.25, 1.33, 1.39]}, "contacts_from_the_film_to_the_electrode": [{"pair": "O–W", "per_nm2": 17.5, "shortest_and_mean_A": [2.04, 2.16]}, {"pair": "Zr–W", "per_nm2": 28.8, "shortest_and_mean_A": [2.97, 3.44]}], "Bader_charge_of_the_electrode's_nearer_half_e_per_nm2": 2.99, "outermost_non-metals'_mean_Bader_charges_e": {"O": -1.26}, "search": "PET-MAD relaxed 192 structures, and DFT tried 4. In J/m² over the chosen one they had 0.00, 0.00, 0.13, 0.08 in r²SCAN+rVV10, roughly, and 0.00, 0.00, 0.08, 0.11 on PET-MAD."}, "top": {"outermost_cations_to_the_electrode's_first_plane_A": 2.55, "that_plane's_buckling_A": 0.33, "outermost_non-metals'_heights_beyond_those_cations_A": {"N": [1.12, 1.21, 1.28], "O": [0.32, 0.32, 0.46]}, "contacts_from_the_film_to_the_electrode": [{"pair": "O–W", "per_nm2": 3.8, "shortest_and_mean_A": [2.02, 2.07]}, {"pair": "N–W", "per_nm2": 11.3, "shortest_and_mean_A": [2.03, 2.16]}, {"pair": "Zr–W", "per_nm2": 28.8, "shortest_and_mean_A": [2.77, 3.24]}], "Bader_charge_of_the_electrode's_nearer_half_e_per_nm2": 1.74, "outermost_non-metals'_mean_Bader_charges_e": {"N": -1.56, "O": -1.27}, "search": "PET-MAD relaxed 192 structures, and DFT tried 4. In J/m² over the chosen one they had 0.00, 0.00, 0.19, 0.23 in r²SCAN+rVV10, roughly, and 0.00, 0.03, 0.12, 0.41 on PET-MAD."}}, "r²SCAN+rVV10_structure": {"formula": "O93Zr48N3W55", "cell_A": [[5.269, 0.0, 0.0], [0.0, 15.177, 0.0], [-2.068, 4.27, 31.779]], "only_these_atoms_are_printed": "those from 0.7 Å inside the outermost cations' planes to 3.7 Å outside", "atoms_x_y_z_A": "W 3.24 8.30 -2.90; W 0.45 9.82 -2.88; W 4.44 0.21 -2.83; W 3.69 5.73 -2.81; W 1.35 4.42 -2.79; W 2.11 14.01 -2.76; W 1.53 1.57 -2.75; W 0.79 7.03 -2.73; W 4.08 2.79 -2.71; W 2.88 11.04 -2.68; W 5.14 12.36 -2.68; O 0.66 3.11 -1.39; O 3.30 4.20 -1.33; O 3.56 14.34 -1.25; O 0.59 8.55 -1.21; O 3.17 9.45 -1.18; O 0.82 13.45 -1.17; Zr 5.02 5.05 -0.03; Zr 2.36 7.75 -0.03; Zr 2.51 12.73 -0.01; Zr 2.44 2.58 0.00; Zr 5.00 10.10 0.02; Zr 5.14 15.08 0.04; Zr 2.37 0.18 17.59; Zr 5.01 2.28 17.62; Zr 0.00 12.88 17.69; Zr 2.69 5.11 17.72; Zr 0.13 7.71 17.74; Zr 2.80 9.84 17.77; O 2.10 7.04 18.01; O 4.73 5.80 18.01; O 3.81 11.51 18.15; N 4.13 0.38 18.81; N 1.41 1.74 18.90; N 1.63 13.91 18.96; W 4.94 5.74 20.08; W 2.12 7.25 20.10; W 3.13 1.82 20.15; W 3.98 11.36 20.16; W 0.56 0.26 20.16; W 3.40 14.10 20.26; W 4.40 8.60 20.27; W 0.40 3.07 20.30; W 1.47 9.93 20.31; W 1.07 12.58 20.38; W 2.70 4.46 20.41"}}, "polarised_downwards": {"outcome": "It stays polar, with 108% of the bulk's polarisation across its middle.", "between_the_outermost_cation_planes_A": 17.67, "barriers_at_the_bottom_and_top_eV": {"HSE06's edges on r²SCAN+rVV10's line-up": {"for_electrons": [2.31, 1.87], "for_holes": [3.23, 3.68]}, "r²SCAN+rVV10": {"for_electrons": [1.9, 1.46], "for_holes": [2.51, 2.95]}, "PBEsol": {"for_electrons": [1.62, 1.22], "for_holes": [2.22, 2.63]}, "LDA": {"for_electrons": [1.57, 1.17], "for_holes": [2.24, 2.63]}, "RPBE": {"for_electrons": [1.69, 1.27], "for_holes": [2.26, 2.68]}, "TASK": {"for_electrons": [2.24, 1.77], "for_holes": [2.88, 3.35]}, "PBEsol_on_a_finer_k-mesh": {"for_electrons": [1.63, 1.22], "for_holes": [2.21, 2.63]}}, "upward_field_in_the_film_MV_per_cm": {"r²SCAN+rVV10": -2.5, "PBEsol": -2.3, "LDA": -2.2, "RPBE": -2.4, "TASK": -2.7}, "r²SCAN+rVV10_in_the_middle": {"upward_polarisation_of_its_structure_at_no_field_uC_per_cm2": -58.5, "upward_displacement_field_uC_per_cm2": -59.7, "strain_across_the_film_percent": -0.3}, "r²SCAN+rVV10_cation_planes_from_the_bottom": {"height_A": [0.0, 2.5, 5.02, 7.55, 10.09, 12.62, 15.17, 17.67], "cations'_offset_above_their_layer's_anions_A": [null, -0.32, -0.32, -0.31, -0.31, -0.31, -0.29, null], "that_offset_in_the_bulk_A": [-0.29, -0.29, -0.29, -0.29, -0.29, -0.29, -0.29, -0.29], "states_at_the_Fermi_level_per_eV_and_cation": [0.18, 0.0071, 0.00051, 4.4e-05, 2.3e-05, 0.00028, 0.0051, 0.091], "cations'_mean_Bader_charge_e": [2.28, 2.67, 2.68, 2.68, 2.68, 2.68, 2.68, 2.45]}, "r²SCAN+rVV10_interfaces": {"bottom": {"outermost_cations_to_the_electrode's_first_plane_A": 2.55, "that_plane's_buckling_A": 0.34, "outermost_non-metals'_heights_beyond_those_cations_A": {"O": [0.31, 0.35, 0.42, 0.48, 0.52, 0.92]}, "contacts_from_the_film_to_the_electrode": [{"pair": "O–W", "per_nm2": 8.8, "shortest_and_mean_A": [2.01, 2.08]}, {"pair": "Zr–W", "per_nm2": 28.8, "shortest_and_mean_A": [2.83, 3.25]}], "Bader_charge_of_the_electrode's_nearer_half_e_per_nm2": -0.03, "outermost_non-metals'_mean_Bader_charges_e": {"O": -1.26}, "search": "PET-MAD relaxed 192 structures, and DFT tried 4. In J/m² over the chosen one they had 0.00, 0.00, 0.11, 0.10 in r²SCAN+rVV10, roughly, and 0.00, 0.08, 0.10, 0.11 on PET-MAD."}, "top": {"outermost_cations_to_the_electrode's_first_plane_A": 2.84, "that_plane's_buckling_A": 0.31, "outermost_non-metals'_heights_beyond_those_cations_A": {"N": [1.49, 1.5, 1.61], "O": [1.24, 1.25, 1.73]}, "contacts_from_the_film_to_the_electrode": [{"pair": "N–W", "per_nm2": 11.3, "shortest_and_mean_A": [2.01, 2.12]}, {"pair": "O–W", "per_nm2": 8.8, "shortest_and_mean_A": [2.06, 2.14]}, {"pair": "Zr–W", "per_nm2": 30.0, "shortest_and_mean_A": [2.92, 3.53]}], "Bader_charge_of_the_electrode's_nearer_half_e_per_nm2": 4.12, "outermost_non-metals'_mean_Bader_charges_e": {"N": -1.48, "O": -1.23}, "search": "PET-MAD relaxed 192 structures, and DFT tried 4. In J/m² over the chosen one they had 0.04, 0.00, 0.05, 0.17 in r²SCAN+rVV10, roughly, and -0.03, 0.00, 0.05, 0.05 on PET-MAD."}}, "r²SCAN+rVV10_structure": {"formula": "O93Zr48N3W55", "cell_A": [[5.269, 0.0, 0.0], [0.0, 15.177, 0.0], [2.596, 7.31, 31.831]], "only_these_atoms_are_printed": "those from 0.7 Å inside the outermost cations' planes to 3.7 Å outside", "atoms_x_y_z_A": "W 5.01 12.07 -2.74; W 2.67 10.72 -2.72; W 1.60 1.06 -2.60; W 0.81 6.57 -2.59; W 3.73 5.22 -2.58; W 1.18 3.81 -2.57; W 3.93 2.43 -2.57; W 2.07 13.43 -2.48; W 4.54 14.88 -2.42; W 3.13 7.92 -2.40; W 0.36 9.42 -2.40; O 3.76 3.81 -0.92; O 1.10 3.90 -0.52; O 1.93 13.40 -0.48; O 4.51 14.57 -0.42; O 0.49 9.40 -0.35; O 3.14 8.15 -0.31; Zr 2.43 5.32 -0.06; Zr 5.16 2.40 -0.02; Zr 5.10 7.49 0.00; Zr 2.55 0.10 0.02; Zr 5.25 12.71 0.03; Zr 2.49 10.06 0.04; O 1.86 14.26 16.98; O 4.49 3.45 17.10; Zr 2.85 7.43 17.60; Zr 0.12 0.08 17.64; Zr 2.65 2.46 17.66; Zr 0.23 10.19 17.69; Zr 2.78 12.61 17.71; Zr 0.21 5.14 17.73; O 2.00 5.85 18.91; O 4.58 6.76 18.92; N 1.98 11.13 19.16; N 1.21 1.48 19.18; N 3.98 0.13 19.28; O 2.57 8.42 19.40; W 0.10 2.97 20.39; W 3.78 11.25 20.43; W 0.93 12.51 20.44; W 2.40 4.31 20.45; W 2.90 1.53 20.47; W 4.38 8.42 20.48; W 1.36 9.74 20.51; W 0.44 0.10 20.54; W 3.34 13.90 20.57; W 4.73 5.60 20.63; W 1.87 6.98 20.71"}}, "run_times": ["r²SCAN+rVV10 relaxation of the film's bulk crystal in VASP (12 atoms): 608 s on 32 vCPUs (AMD EPYC).", "r²SCAN+rVV10, PBEsol, LDA, RPBE, TASK band edges of the film's bulk crystal in VASP (12 atoms): 92 s on 32 vCPUs (AMD EPYC).", "HSE06 band edges of the film's bulk crystal in VASP (12 atoms): 2,387 s on 32 vCPUs (AMD EPYC).", "r²SCAN+rVV10 Berry phases and PBEsol optical permittivity of the film's bulk crystal in VASP (12 atoms): 736 s on 32 vCPUs (AMD EPYC).", "r²SCAN+rVV10 relaxation of an electrode's bulk crystal in VASP (2 atoms): 181 s on 16 vCPUs (AMD EPYC).", "r²SCAN+rVV10 relaxation and single points of a molecule in VASP, 2 runs (2 atoms): 178 to 313 s each on 16 vCPUs (AMD EPYC).", "search for an interface's structure with the learned potential PET-MAD, 4 runs (127 atoms): 561 to 892 s each on 32 vCPUs (AMD EPYC, Intel Xeon).", "first relaxation of a capacitor with the learned potential PET-MAD, 18 runs (163 to 199 atoms): 16 to 44 s each on 8 vCPUs (AMD EPYC, Intel Xeon).", "r²SCAN+rVV10 relaxation of a capacitor in VASP, with steps from PET-MAD, 19 runs (163 to 199 atoms): 1,327 to 3,961 s each on 32 vCPUs (AMD EPYC, Intel Xeon).", "r²SCAN+rVV10 single point of a capacitor in VASP, with Bader charges by critic2, 3 runs (199 atoms): 1,400 to 1,716 s each on 32 vCPUs (AMD EPYC, Intel Xeon).", "PBEsol, LDA, RPBE single points of a capacitor in VASP, 3 runs (199 atoms): 1,298 to 1,788 s each on 32 vCPUs (AMD EPYC).", "PBEsol single point of a capacitor in VASP, 3 runs (199 atoms): 1,063 to 1,374 s each on 32 vCPUs (AMD EPYC, Intel Xeon).", "r²SCAN+rVV10 single point of a capacitor with spin in VASP, 3 runs (199 atoms): 2,866 to 3,555 s each on 32 vCPUs (AMD EPYC, Intel Xeon).", "TASK single point of a capacitor in VASP, 3 runs (199 atoms): 1,314 to 1,784 s each on 32 vCPUs (AMD EPYC, Intel Xeon).", "r²SCAN+rVV10 band edges and Berry phase of a crystal that repeats the film's middle in VASP, 3 runs (12 atoms): 69 to 105 s each on 32 vCPUs (AMD EPYC, Intel Xeon)."]}